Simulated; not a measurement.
{"formula": "LuPtBi", "space_group": "F-43m", "property": "formation and cohesive energy", "units": {"formation energy": "eV per atom", "cohesive energy": "eV per atom"}, "notes": ["These energies are for 0 K, without zero-point motion, and without spin–orbit coupling unless their method names it.", "The starting structure is a calculated one from the Materials Project, with 3 atoms in the primitive cell.", "A method without structure_from relaxed the crystal itself. Its time sums all of its runs on this crystal, with any search of magnetic orders. A method with structure_from starts from that ground state, whose runs its time leaves out, and so does one with relaxed_again_from, which then relaxes the crystal by its own method. Runs on elements and free atoms, which many crystals share, are mostly left out too. Machines differ, so like runs' times can differ severalfold. K-points are counted before symmetry."], "calculated": {"the local density approximation": [{"method": "LDA", "program": "our DFT code", "notes": ["Its PAW files were made for PBE, and in tests two programs' LDA formation energies typically differed by 0.01 eV per atom, and by 0.02 in oxides."], "values": {"formation energy": -1.011}, "vCPU_hours": 0.087, "longest_run": "Our DFT code, LDA single point with band energies (3 atoms, 9×9×9 k-mesh, bands at 333 k-points): 14 s on 4 vCPUs (AMD EPYC)"}], "GGAs": [{"method": "AM05", "program": "VASP 6.6.1", "values": {"formation energy": -0.949}}, {"method": "BLYP", "program": "our DFT code", "values": {"formation energy": -1.009}, "vCPU_hours": 0.074, "longest_run": "Our DFT code, BLYP single point with band energies (3 atoms, 8×8×8 k-mesh, bands at 299 k-points): 14 s on 4 vCPUs (AMD EPYC)"}, {"method": "PBE", "program": "our DFT code", "values": {"formation energy": -0.965}, "vCPU_hours": 0.079, "longest_run": "Our DFT code, PBE relaxation (3 atoms, 14×14×14 k-mesh, 3 steps): 11 s on 4 vCPUs (AMD EPYC)"}, {"method": "PBEsol", "program": "our DFT code", "values": {"formation energy": -0.984}, "vCPU_hours": 0.076, "longest_run": "Our DFT code, PBEsol single point with band energies (3 atoms, 9×9×9 k-mesh, bands at 333 k-points): 14 s on 4 vCPUs (AMD EPYC)"}, {"method": "revPBE", "program": "our DFT code", "values": {"formation energy": -0.954}, "vCPU_hours": 0.083, "longest_run": "Our DFT code, revPBE relaxation (3 atoms, 14×14×14 k-mesh, 3 steps): 16 s on 4 vCPUs (AMD EPYC)"}, {"method": "RPBE", "program": "our DFT code", "values": {"formation energy": -0.949}, "vCPU_hours": 0.076, "longest_run": "Our DFT code, RPBE single point with band energies (3 atoms, 8×8×8 k-mesh, bands at 299 k-points): 13 s on 4 vCPUs (AMD EPYC)"}], "GGAs with dispersion forces": [{"method": "BEEF-vdW", "program": "VASP 6.6.1", "values": {"formation energy": -0.899}, "notes_on_the_results": {"notes": ["Its formation energy is from hcp Lu (space group P6_3/mmc), fcc Pt (space group Fm-3m, ferromagnetic in BEEF-vdW, unlike the real metal) and rhombohedral Bi (space group R-3m)."]}}, {"method": "optB86b-vdW", "program": "VASP 6.6.1", "values": {"formation energy": -0.961}}, {"method": "optB88-vdW", "program": "VASP 6.6.1", "values": {"formation energy": -0.985}}, {"method": "PBE+D3", "program": "our DFT code", "values": {"formation energy": -0.952}, "vCPU_hours": 0.09, "longest_run": "Our DFT code, PBE+D3 single point with band energies (3 atoms, 9×9×9 k-mesh, bands at 333 k-points): 14 s on 4 vCPUs (AMD EPYC)"}, {"method": "rev-vdW-DF2", "program": "VASP 6.6.1", "values": {"formation energy": -0.956}}, {"method": "revPBE+D3", "program": "our DFT code", "values": {"formation energy": -0.924}, "vCPU_hours": 0.079, "longest_run": "Our DFT code, revPBE+D3 single point with band energies (3 atoms, 9×9×9 k-mesh, bands at 333 k-points): 14 s on 4 vCPUs (AMD EPYC)"}, {"method": "rVV10", "program": "VASP 6.6.1", "values": {"formation energy": -0.909}}, {"method": "vdW-DF-cx", "program": "VASP 6.6.1", "values": {"formation energy": -0.96}}, {"method": "vdW-DF2", "program": "VASP 6.6.1", "values": {"formation energy": -0.921}}, {"method": "vdW-DF3-opt2", "program": "VASP 6.6.1", "values": {"formation energy": -0.957}}], "meta-GGAs": [{"method": "LAK", "program": "VASP 6.6.1", "values": {"formation energy": -0.968}, "notes_on_the_results": {"notes": ["Its formation energy is from hcp Lu (space group P6_3/mmc, ferromagnetic in LAK, unlike the real metal), fcc Pt (space group Fm-3m, ferromagnetic in LAK, unlike the real metal) and rhombohedral Bi (space group R-3m)."]}}, {"method": "MS2", "program": "VASP 6.6.1", "values": {"formation energy": -0.985}}, {"method": "OFR2", "program": "VASP 6.6.1", "notes": ["In our tests this functional took one or more elements, which it isn't run on, to energies that seem too low by over 0.1 eV per atom. A compound could do the same."], "values": {"formation energy": -1.04}}, {"method": "r²SCAN", "program": "our DFT code", "values": {"formation energy": -1.097, "cohesive energy": 5.19}, "vCPU_hours": 0.1, "longest_run": "Our DFT code, r²SCAN single point with band energies (3 atoms, 9×9×9 k-mesh, bands at 333 k-points): 16 s on 4 vCPUs (AMD EPYC)", "notes_on_the_results": {"notes": ["Its formation energy is from hcp Lu (space group P6_3/mmc, ferromagnetic in r²SCAN, unlike the real metal; the moments lower it by about 25 meV per atom), fcc Pt (space group Fm-3m) and rhombohedral Bi (space group R-3m)."]}}, {"method": "r²SCAN", "program": "VASP 6.6.1", "values": {"formation energy": -1.094, "cohesive energy": 5.17}, "notes_on_the_results": {"notes": ["Its formation energy is from hcp Lu (space group P6_3/mmc, ferromagnetic in r²SCAN, unlike the real metal; the moments lower it by about 25 meV per atom), fcc Pt (space group Fm-3m) and rhombohedral Bi (space group R-3m)."]}}, {"method": "r²SCAN+D3", "program": "our DFT code", "values": {"formation energy": -1.099}, "vCPU_hours": 0.087, "longest_run": "Our DFT code, r²SCAN+D3 single point with band energies (3 atoms, 9×9×9 k-mesh, bands at 333 k-points): 16 s on 4 vCPUs (AMD EPYC)", "notes_on_the_results": {"notes": ["Its formation energy is from hcp Lu (space group P6_3/mmc, ferromagnetic in r²SCAN+D3, unlike the real metal; the moments lower it by about 25 meV per atom), fcc Pt (space group Fm-3m) and rhombohedral Bi (space group R-3m)."]}}, {"method": "r²SCAN+D4", "program": "our DFT code", "values": {"formation energy": -1.093}, "vCPU_hours": 0.091, "longest_run": "Our DFT code, r²SCAN+D4 relaxation (3 atoms, 14×14×14 k-mesh, 3 steps): 14 s on 4 vCPUs (AMD EPYC)", "notes_on_the_results": {"notes": ["Its formation energy is from hcp Lu (space group P6_3/mmc, ferromagnetic in r²SCAN+D4, unlike the real metal; the moments lower it by about 25 meV per atom), fcc Pt (space group Fm-3m) and rhombohedral Bi (space group R-3m)."]}}, {"method": "r²SCAN+rVV10", "program": "our DFT code", "values": {"formation energy": -1.09, "cohesive energy": 5.51}, "vCPU_hours": 0.1, "longest_run": "Our DFT code, r²SCAN+rVV10 single point with band energies (3 atoms, 9×9×9 k-mesh, bands at 333 k-points): 16 s on 4 vCPUs (AMD EPYC)", "notes_on_the_results": {"notes": ["Its formation energy is from hcp Lu (space group P6_3/mmc, ferromagnetic in r²SCAN+rVV10, unlike the real metal; the moments lower it by about 25 meV per atom), fcc Pt (space group Fm-3m) and rhombohedral Bi (space group R-3m)."]}}, {"method": "SCAN", "program": "VASP 6.6.1", "values": {"formation energy": -1.196}, "notes_on_the_results": {"notes": ["Its formation energy is from hcp Lu (space group P6_3/mmc, ferromagnetic in SCAN, unlike the real metal), fcc Pt (space group Fm-3m, ferromagnetic in SCAN, unlike the real metal) and rhombohedral Bi (space group R-3m)."]}}, {"method": "r²SCAN+rVV10, corrected for spin–orbit coupling", "program": "our DFT code", "structure_from": "r²SCAN+rVV10", "spin_orbit_shift_from": {"formation energy": "r²SCAN+rVV10+SOC in our DFT code"}, "values": {"formation energy": -1.036}, "vCPU_hours": 0.089, "longest_run": "Our DFT code, r²SCAN+rVV10+SOC single point with density of states (3 atoms, 2,000 k-points): 13 s on 16 vCPUs (AMD EPYC)", "notes_on_the_results": {"notes": ["Its formation energy is from hcp Lu (space group P6_3/mmc, ferromagnetic in r²SCAN+rVV10, unlike the real metal; the moments lower it by about 25 meV per atom), fcc Pt (space group Fm-3m) and rhombohedral Bi (space group R-3m)."]}}, {"method": "r²SCAN, corrected for spin–orbit coupling", "program": "our DFT code", "structure_from": "r²SCAN", "spin_orbit_shift_from": {"formation energy": "r²SCAN+SOC in our DFT code"}, "values": {"formation energy": -1.04}, "vCPU_hours": 0.039, "longest_run": "Our DFT code, r²SCAN+SOC single point with density of states (3 atoms, 12×12×12 k-mesh): 19 s on 4 vCPUs (AMD EPYC)", "notes_on_the_results": {"notes": ["Its formation energy is from hcp Lu (space group P6_3/mmc, ferromagnetic in r²SCAN, unlike the real metal; the moments lower it by about 25 meV per atom), fcc Pt (space group Fm-3m) and rhombohedral Bi (space group R-3m)."]}}], "hybrid functionals": [{"method": "B3LYP", "program": "our DFT code", "values": {"formation energy": -1.198}, "vCPU_hours": 0.93, "longest_run": "Our DFT code, B3LYP relaxation (3 atoms, 7×7×7 k-mesh, 5 steps): 83 s on 16 vCPUs (AMD EPYC)", "notes_on_the_results": {"notes": ["Its formation energy is from hcp Lu (space group P6_3/mmc, ferromagnetic in the lowest state that our search found in B3LYP, unlike the real metal), fcc Pt (space group Fm-3m, ferromagnetic in the lowest state that our search found in B3LYP, unlike the real metal) and rhombohedral Bi (space group R-3m)."]}}, {"method": "HSE06", "program": "our DFT code", "values": {"formation energy": -1.167}, "vCPU_hours": 1.2, "longest_run": "Our DFT code, HSE06 single point (3 atoms, 7×7×7 k-mesh): 80 s on 16 vCPUs (Intel Xeon)", "notes_on_the_results": {"notes": ["Its formation energy is from hcp Lu (space group P6_3/mmc, ferromagnetic in the lowest state that our search found in HSE06, unlike the real metal; the moments lower it by about 45 meV per atom), fcc Pt (space group Fm-3m, ferromagnetic in the lowest state that our search found in HSE06, unlike the real metal; the moments lower it by about 40 meV per atom) and rhombohedral Bi (space group R-3m)."]}}, {"method": "HSE06+D3", "program": "our DFT code", "values": {"formation energy": -1.186}, "vCPU_hours": 0.82, "longest_run": "Our DFT code, HSE06+D3 relaxation (3 atoms, 7×7×7 k-mesh, 5 steps): 66 s on 16 vCPUs (AMD EPYC)", "notes_on_the_results": {"notes": ["Its formation energy is from hcp Lu (space group P6_3/mmc, ferromagnetic in the lowest state that our search found in HSE06+D3, unlike the real metal; the moments lower it by about 45 meV per atom), fcc Pt (space group Fm-3m, ferromagnetic in the lowest state that our search found in HSE06+D3, unlike the real metal; the moments lower it by about 40 meV per atom) and rhombohedral Bi (space group R-3m)."]}}, {"method": "HSEsol", "program": "our DFT code", "values": {"formation energy": -1.193}, "vCPU_hours": 1.8, "longest_run": "Our DFT code, HSEsol single point (3 atoms, 7×7×7 k-mesh, spin-polarised): 2.6 min on 16 vCPUs (Intel Xeon)", "notes_on_the_results": {"notes": ["Its formation energy is from hcp Lu (space group P6_3/mmc, ferromagnetic in the lowest state that our search found in HSEsol, unlike the real metal), fcc Pt (space group Fm-3m, ferromagnetic in the lowest state that our search found in HSEsol, unlike the real metal) and rhombohedral Bi (space group R-3m)."]}}, {"method": "PBE0", "program": "our DFT code", "values": {"formation energy": -1.19}, "vCPU_hours": 7.1, "longest_run": "Our DFT code, PBE0 single point (3 atoms, 7×7×7 k-mesh, spin-polarised): 8.9 min on 16 vCPUs (AMD EPYC)", "notes_on_the_results": {"notes": ["Its formation energy is from hcp Lu (space group P6_3/mmc, ferromagnetic in the lowest state that our search found in PBE0, unlike the real metal), fcc Pt (space group Fm-3m, ferromagnetic in the lowest state that our search found in PBE0, unlike the real metal) and rhombohedral Bi (space group R-3m)."]}}, {"method": "r²SCANh", "program": "our DFT code", "values": {"formation energy": -1.176}, "vCPU_hours": 0.92, "longest_run": "Our DFT code, r²SCANh relaxation (3 atoms, 7×7×7 k-mesh, 4 steps): 70 s on 16 vCPUs (AMD EPYC)", "notes_on_the_results": {"notes": ["Its formation energy is from hcp Lu (space group P6_3/mmc, ferromagnetic in the lowest state that our search found in r²SCANh, unlike the real metal), fcc Pt (space group Fm-3m, ferromagnetic in the lowest state that our search found in r²SCANh, unlike the real metal) and rhombohedral Bi (space group R-3m)."]}}, {"method": "HSE06, corrected for spin–orbit coupling", "program": "our DFT code", "structure_from": "HSE06", "spin_orbit_shift_from": {"formation energy": "r²SCAN+SOC in our DFT code"}, "values": {"formation energy": -1.11}, "vCPU_hours": 0.039, "longest_run": "Our DFT code, r²SCAN+SOC single point with density of states (3 atoms, 12×12×12 k-mesh): 19 s on 4 vCPUs (AMD EPYC)", "notes_on_the_results": {"notes": ["Its formation energy is from hcp Lu (space group P6_3/mmc, ferromagnetic in the lowest state that our search found in HSE06, unlike the real metal; the moments lower it by about 45 meV per atom), fcc Pt (space group Fm-3m, ferromagnetic in the lowest state that our search found in HSE06, unlike the real metal; the moments lower it by about 40 meV per atom) and rhombohedral Bi (space group R-3m)."]}}]}, "without_a_value": [{"methods": ["revTPSS in VASP"], "why": "Our set-up doesn't run it."}]}